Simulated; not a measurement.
{"formula": "TaNbIr2Ge2", "space_group": "Pm", "property": "spin–orbit splittings at the band edges", "method": {"name": "r²SCAN with spin–orbit coupling", "program": "dft", "known_error": "In our tests on 11 semiconductors with no atom heavier than tellurium, r²SCAN's split-off energies were typically 5% under the measured ones (in Carrier and Wei, arXiv:cond-mat/0403409), while its gaps are usually too narrow, and its spin splittings have had only one test against measurement (Sakano et al., arXiv:1205.3005)."}, "notes": ["The bands, and so the gap, were made self-consistent with spin–orbit coupling, with no atom moved.", "Coordinates of k are in the reciprocal axes of the conventional cell.", "The remaining notes are on the crystal's structure and ground state.", "In an intermetallic compound, boride, carbide or silicide of a transition metal, the gap in r²SCAN can be too wide as well as too narrow."], "structure": {"cell": {"a": 8.464, "b": 4.232, "c": 12.697, "beta": 109.47}, "sites": [["Ta", "1a", 0, 0, 0], ["Ta", "1a", 0.2501, 0, 0.5], ["Ta", "1a", 0.5001, 0, 0], ["Ta", "1b", 0.125, 0.5, 0.75], ["Nb", "1a", 0.75, 0, 0.5], ["Nb", "1b", 0.3751, 0.5, 0.25], ["Nb", "1b", 0.6251, 0.5, 0.75], ["Nb", "1b", 0.8751, 0.5, 0.25], ["Ir", "1a", 0.1876, 0, 0.8751], ["Ir", "1a", 0.4371, 0, 0.3751], ["Ir", "1a", 0.6878, 0, 0.8754], ["Ir", "1a", 0.9382, 0, 0.3753], ["Ir", "1b", 0.0623, 0.5, 0.1246], ["Ir", "1b", 0.312, 0.5, 0.6249], ["Ir", "1b", 0.5623, 0.5, 0.1244], ["Ir", "1b", 0.8132, 0.5, 0.6252], ["Ge", "1a", 0.1251, 0, 0.2501], ["Ge", "1a", 0.3749, 0, 0.75], ["Ge", "1a", 0.625, 0, 0.2498], ["Ge", "1a", 0.8753, 0, 0.75], ["Ge", "1b", 0.0004, 0.5, 0.5002], ["Ge", "1b", 0.25, 0.5, 0], ["Ge", "1b", 0.4997, 0.5, 0.4999], ["Ge", "1b", 0.7501, 0.5, 0]], "relaxed_in": "r²SCAN", "starting_structure": "a calculated one from the Open Quantum Materials Database"}, "values": {"r²SCAN_gap_without_the_coupling_eV": 0.94, "r²SCAN_gap_with_the_coupling_eV": 0.9, "valence_top_at": "near k = (0.04, 0, 0.46)", "conduction_bottom_at": "zone-boundary point k = (0, 0.5, 0.5)", "valence_spin_splitting_meV": 14, "valence_spin_splitting_coefficient_α_eV_Å": 0.23, "conduction_spin_splitting_meV": 0, "conduction_spin_splitting_coefficient_α_eV_Å": "under 0.05"}, "ground_state": {"method": "r²SCAN", "program": "dft", "energy_above_hull_meV_per_atom": 0, "magnetic_order": "none"}, "notes_on_the_results": {"notes": ["Without the coupling, the valence edge at the zone-boundary point k = (0, 0, 0.5) has three levels within 16 meV. With it, the second pair of levels there lies 21 meV lower than the first, and the third 91 meV lower. The closest fit to one threefold level has a split-off energy of 80 meV. That doesn't count as a value, since without the coupling another level lies only 11 meV beyond them, and may be among those pairs.", "Without the coupling, the conduction edge isn't a threefold level that lies clear of the other bands, so it gets no split-off energy.", "Spins at the valence edge: the band's two branches lie 14 meV apart. The edge lies 0.033 Å⁻¹ from the zone-boundary point k = (0, 0, 0.5), where time reversal makes them meet, and 3.0 meV higher than the band there. Near that point they part by 2αk, with a linear coefficient α of 0.23 eV Å along [1 0 0] and next to nothing across it. The spins turn the opposite way to k as k goes round the point, in Dresselhaus's pattern. Their component along any one axis makes up at most 52% of their squared length, with each direction of k weighted by its splitting squared. Rashba's pattern makes up 0% of the spins' squared length, with the same weights.", "Spins at the conduction edge: the band's two branches lie within 1 meV of each other. Near the zone-boundary point k = (0, 0.5, 0.5) they have no splitting that is linear in k, or one with a coefficient under 0.05 eV Å. The fit gives about 0.005, which is too small to be resolved here."]}, "run_times": {"this_property": ["r²SCAN+SOC single point with band energies (24 atoms, 48 k-points, with a search for the band edges over many further k-points): 4.1 min on 16 vCPUs (AMD EPYC)."]}}